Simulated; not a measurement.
{"formula": "Yb3SnO", "space_group": "Pm-3m", "property": "surface energy and work function", "of": {"face": "(1 0 0)", "terminations": ["YbSn, with Yb2O at 2.38 Å beneath it as cut", "Yb2O, with YbSn at 2.38 Å beneath it as cut"]}, "method": {"name": "r²SCAN on a slab", "program": "dft", "known_error": "In our r²SCAN tests, work functions were 0.2 eV too low on average and up to 0.7 (37 faces of 16 crystals), and five elements' mean surface energies within 21% of measurement; compounds' are untested."}, "notes": ["The surface stress is rough: in our test on one face of a metal, it went from 0.8 to 1.9 N/m with the mesh and the thickness.", "The cut breaks 17.7 Yb–Sn (3.36 Å), 17.7 Yb–Yb (3.36 Å) and 4.4 Yb–O (2.38 Å) bonds per nm², for the two new faces together.", "The slab's two sides differ, so its energy and stress are their means, and any pair of numbers is in the order of the terminations.", "The slab is bare and stoichiometric. A learned potential (PET-OMat) chose its cut and starting positions, from which r²SCAN relaxed it, with its middle held. A reconstruction may have been missed, and no other thickness was tried.", "The values leave out spin–orbit coupling.", "The remaining notes are on the crystal's structure and ground state.", "r²SCAN binds trivalent Yb too weakly, by about 0.6 eV for each Yb atom beyond its usual error, and divalent YbCl₂ by 0.4, in our tests against measurement."], "caution": "Some of these results are doubtful; see the notes after them.", "structure": {"cell": {"a": 4.758}, "sites": [["Yb", "3c", 0, 0.5, 0.5], ["Sn", "1a", 0, 0, 0], ["O", "1b", 0.5, 0.5, 0.5]], "relaxed_in": "r²SCAN", "starting_structure": "a measured one from the Crystallography Open Database", "slab": {"atoms": 30, "thickness_A": 14.3, "surface_cell": {"a": 6.73, "b": 6.73, "gamma": 90.0}}}, "values": {"mean_surface_energy_J_per_m2": 1.08, "work_function_eV": [3.31, 3.21], "mean_tensile_surface_stress_averaged_over_directions_N_per_m": 0.6, "outer_atoms_move_out_from_slab_middle_A": [{"Yb": 0.17, "Sn": -0.17}, {"Yb": {"least": 0.04, "greatest": 0.76}, "O": -0.13}]}, "ground_state": {"method": "r²SCAN", "program": "dft", "energy_above_hull_meV_per_atom": 0, "magnetic_order": "none"}, "notes_on_the_results": {"notes": ["Those differ slightly, which adds to the error of any difference between the runs, and can by itself fail a check.", "Relaxing doubles the face's cell.", "It moves Yb atoms by up to 1.8 Å, so the values are of a face that has rearranged, and may no longer end as it was cut.", "The remaining notes are on the crystal's structure and ground state.", "r²SCAN puts ytterbium's filled 4f states too high, which often closes a gap. In that functional the crystal's electrons nearly fill whole bands, so the real one may well be a semiconductor.", "Spin–orbit coupling takes the ground state's density of states at the Fermi level from 0.39 to 8.24 per eV per atom. So large a change may come from a sharp peak, and is then unreliable."]}, "run_times": {"this_property": ["The learned potential PET-OMat, first guess at the structure, which DFT may not use (5 atoms): 8 s on 4 vCPUs (AMD EPYC).", "The learned potential PET-OMat, screening and relaxations of candidate slabs, 3 runs (at most 112 atoms): from 30 s (1 face) to 2.1 min (7 faces) on 16 vCPUs (AMD EPYC), summing to 3.7 min.", "r²SCAN relaxation in a fixed cell (30 atoms, 36 k-points, cell with vacuum, 7 steps): 58 s on one H100 GPU.", "r²SCAN relaxation in a fixed cell (30 atoms, 36 k-points, cell with vacuum, 5 steps): 27 min on 4 vCPUs (Intel Xeon Platinum 8488C).", "r²SCAN single point (30 atoms, 81 k-points, cell with vacuum): 19 s on one H100 GPU.", "r²SCAN single point, 3 runs: from 77 s (10 atoms, 1,134 k-points) to 17 min (30 atoms, 81 k-points, cell with vacuum) on 4 vCPUs, summing to 20 min.", "r²SCAN relaxation in a fixed cell, 3 runs (24 k-points, cell with vacuum): from 84 s (50 atoms, 5 steps) to 2.7 min (50 atoms, 6 steps) on 16 vCPUs, summing to 6.7 min.", "r²SCAN single point (60 atoms, 45 k-points, cell with vacuum): 7 s on one H100 GPU.", "r²SCAN single point (10 atoms, 1,080 k-points): 2.1 min on 4 vCPUs (AMD EPYC 9R45).", "r²SCAN single point, 3 runs: from 27 s (10 atoms, 1,080 k-points) to 2.5 min (50 atoms, 54 k-points, cell with vacuum) on 16 vCPUs (AMD EPYC), summing to 4.0 min.", "Together these used 7.1 vCPU-hours and 83 s of an H100.", "These runs were for 5 cuts of its faces together."]}}